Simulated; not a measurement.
{"formula": "CaCu2F8", "space_group": "I422", "property": "electric field gradients and quadrupole couplings", "method": {"name": "r²SCAN", "program": "dft", "known_error": "In our tests on 74 crystals, 83 quadrupole couplings of various elements lay typically 10% from the measured ones, and within 25% four times in five, though small ones can be far off."}, "notes": ["The gradients are for atoms at rest. Vzz is the tensor's principal value of largest size. A coupling is the size of eQVzz/h, for the isotope's tabulated quadrupole moment Q (Stone, IAEA, INDC(NDS)-0833, 2021).", "The remaining notes are on the crystal's structure and ground state.", "In our tests on oxides and fluorides of Cu or Ag that is beyond divalent, the gap in r²SCAN was typically 45 to 65% narrower than HSE06's, which may itself be too wide."], "structure": {"cell": {"a": 5.328, "c": 10.213}, "sites": [["Ca", "2a", 0, 0, 0], ["Cu", "4d", 0, 0.5, 0.25], ["F", "16k", 0.1607, 0.327, 0.8698]], "relaxed_in": "r²SCAN", "starting_structure": "a calculated one from the Open Quantum Materials Database"}, "values": {"sites": {"Ca": {"Vzz_1e21_V_per_m2": 0.35, "asymmetry": 0.02, "isotope": "43Ca", "quadrupole_coupling_size_MHz": 0.344, "highest_NQR_line_MHz": 0.074}, "Cu": {"Vzz_1e21_V_per_m2": -24.2, "asymmetry": 0.03, "Vzz_axis": "at right angles to c", "isotope": "63Cu", "quadrupole_coupling_size_MHz": 129, "highest_NQR_line_MHz": 64.4}, "F": {"Vzz_1e21_V_per_m2": 20.6, "asymmetry": 0.12}}}, "ground_state": {"method": "r²SCAN", "program": "dft", "energy_above_hull_meV_per_atom": 75, "magnetic_order": "none"}, "notes_on_the_results": {"notes": ["Among the atoms of Cu, Vzz lies along 2 different directions.", "By Löwdin's projections, Cu's d orbitals hold 8.95 electrons, and dxy + dx²−y² − (dxz + dyz)/2 − dz² is −0.92, with z along the axis of Vzz. These counts move charge from anions to cations, so they compare only between sites with like neighbours, and to about 0.03 electron. A positive imbalance makes Vzz more positive, but uneven p orbitals, which aren't counted, often outweigh it.", "The remaining notes are on the crystal's structure and ground state.", "The crystal's relaxation began in space group P1 with 11 atoms in the primitive cell, and ended within 0.03 Å of the higher symmetry of space group I422."]}, "run_times": {"this_property": ["r²SCAN single point with electric field gradients (11 atoms, 245 k-points): 25 s on 4 vCPUs (AMD EPYC).", "r²SCAN single point (11 atoms, 245 k-points): 29 s on 4 vCPUs (AMD EPYC).", "Together these used 3.6 vCPU-minutes."]}}